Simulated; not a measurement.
{"formula": "Ba2AgAu4In3", "space_group": "P-4m2", "property": "relaxed structure and formation energy", "method": {"name": "r²SCAN", "program": "dft", "known_error": "On alloys and other crystals with few anions or none in our tests, it missed measured formation enthalpies by 0.05 eV per atom and volumes by 1.5% on average. Its competing phases and elements may have used any of our builds. Put on one zero, their energies agreed within 0.13 meV per atom in nine of ten, but about one magnetic run in fifty ended in another state."}, "notes": ["A learned potential took the relaxation's first steps, and DFT finished it. No distortion of lower symmetry was looked for, except any that an order of spins or orbitals brings, so the crystal may be unstable against one.", "The values with spin–orbit coupling rest on a further run, with no atom moved. All the others leave it out.", "The hull is built from a list of measured and predicted phases of these elements, in the same method. Most of those were relaxed by a learned potential and then loosely by DFT, which in a few left the potential's cell as it was.", "In our tests the cohesive energies of 22 transition metals missed by 0.4 eV per atom on average, and a compound carries its elements' errors in proportion.", "The states at the Fermi level are averaged over about 0.1 eV.", "A label such as Au1 counts that element's sites, in the structure's order.", "The formation energy is relative to bcc Ba, fcc Ag, fcc Au and tetragonal In.", "Our list of phases has no other structure of this formula, so none was compared."], "structure": {"cell": {"a": 4.849, "c": 11.089}, "sites": [["Ba", "2g", 0, 0.5, 0.25], ["Ag", "1a", 0, 0, 0], ["Au", "1c", 0.5, 0.5, 0.5], ["Au", "1d", 0, 0, 0.5], ["Au", "2g", 0, 0.5, 0.8695], ["In", "1b", 0.5, 0.5, 0], ["In", "2g", 0, 0.5, 0.6207]], "relaxed_in": "r²SCAN", "before_relaxation": {"source": "a calculated one from the Alexandria database", "space_group": "P-4m2", "cell": {"a": 4.891, "c": 11.244}, "sites": [["Ba", "2g", 0, 0.5, 0.2503], ["Ag", "1a", 0, 0, 0], ["Au", "1c", 0.5, 0.5, 0.5], ["Au", "1d", 0, 0, 0.5], ["Au", "2g", 0, 0.5, 0.8675], ["In", "1b", 0.5, 0.5, 0], ["In", "2g", 0, 0.5, 0.6203]]}}, "values": {"formation_energy_eV_per_atom": -0.581, "energy_above_hull_meV_per_atom": 35, "cohesive_energy_eV_per_atom": 3.36, "band_gap_eV": 0.0, "states_at_fermi_level_per_eV_per_atom": 0.5, "unenhanced_sommerfeld_coefficient_mJ_per_K2_per_mol_of_atoms": 1.19, "density_g_per_cm3": 9.65, "volume_Å3_per_atom": 26.08, "magnetic_order": "none", "formation_energy_with_spin_orbit_eV_per_atom": -0.586, "band_gap_with_spin_orbit_eV": 0.0, "states_at_fermi_level_with_spin_orbit_per_eV_per_atom": 0.5, "dimensions_of_bonding": 3, "is_polar": false, "nearest_neighbours_Å": {"Au–In": 2.76, "Ag–Au": 2.82, "Ba–Au": 3.68}, "neighbours": {"Ba": "8 Au at 3.68 Å, 2 Ag at 3.68 Å and 6 In (2 at 3.68 and 4 at 3.72 Å)", "Ag": "4 Au at 2.82 Å, 4 In at 3.43 Å and 4 Ba at 3.68 Å [distorted cuboctahedron]", "Au1 and Au2": "4 In at 2.77 Å, 4 Au at 3.43 Å and 4 Ba at 3.68 Å", "Au3": "3 In (1 at 2.76 and 2 at 2.82 Å), 2 Ag at 2.82 Å and 4 Ba at 3.68 Å", "In1": "4 Au at 2.82 Å, 4 Ag at 3.43 Å and 4 Ba at 3.68 Å [distorted cuboctahedron]", "In2": "5 Au (1 at 2.76 and 4 at 2.77 Å) and 4 Ba at 3.72 Å"}, "lowest_mixture_of_other_formulas": [{"formula": "BaAu2In2", "space_group": "Pnma", "share_of_atoms": 0.75, "formation_energy_eV_per_atom": -0.658, "structure_is_from": "the Materials Project"}, {"formula": "BaAu2", "space_group": "P6/mmm", "share_of_atoms": 0.15, "formation_energy_eV_per_atom": -0.816, "structure_is_from": "the Materials Project"}, {"formula": "Ag", "share_of_atoms": 0.1}], "energy_above_that_mixture_meV_per_atom": 35}, "notes_on_the_results": {"notes": ["No lower state came from starting with parallel spins."]}, "run_times": {"relaxation_and_ground_state": ["The learned potential PET-MAD, first guess at the structure, which DFT may not use (10 atoms): 11 s on 4 vCPUs (AMD EPYC).", "r²SCAN single point, 5 runs (10 atoms): from 13 s (128 k-points, light settings) to 34 s (384 k-points) on 4 vCPUs (AMD EPYC), summing to 1.9 min.", "r²SCAN relaxation (10 atoms, 144 k-points, 5 steps): 13 s on 16 vCPUs (AMD EPYC).", "r²SCAN single point with band energies (10 atoms, 192 k-points, bands at 104 k-points): 18 s on 16 vCPUs (AMD EPYC).", "r²SCAN single point with density of states (10 atoms, 72 k-points, 576-point k-mesh for the density of states): 31 s on 4 vCPUs (AMD EPYC).", "r²SCAN+SOC single point with density of states (10 atoms, 72 k-points, 576-point k-mesh for the density of states): 45 s on 16 vCPUs (AMD EPYC).", "Together these used 31 vCPU-minutes."]}}